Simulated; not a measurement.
{"step": "H in a bond of the channel → H on the interface's O, in a cell of charge +1", "site": "one of the stack's own O atoms", "place": "0.6 Å into the amorphous Al₂O₃ from interface 1, the upper cation-terminated (001) face of In₀.₅Ga₀.₅As under Al₂O₃", "stack": "Al₂O₃ on cation-terminated In₀.₅Ga₀.₅As(001)", "series": ["a proton that crosses the interface in a stack of Al₂O₃ on cation-terminated In₀.₅Ga₀.₅As(001)"], "model": "The clean cell has 262 atoms and is 11.8 × 11.7 Å in the plane. It repeats 19 Å of In₀.₅Ga₀.₅As and 13 Å of amorphous Al₂O₃, with no vacuum. The cell is a periodic stack of 19 Å of In₀.₅Ga₀.₅As(001), at its own r²SCAN lattice in the plane, and 13 Å of amorphous Al₂O₃, of about 3.2 g/cm³. The alloy is ordered, with In and Ga in alternate planes that are normal to the interface. The channel's two faces have 19 In–O, 14 Ga–O and 2 Ga–H bonds. The film has just enough oxygen to close every shell. The learned potentials NEP89 and PET-MAD melted the film and cooled it over about 140 ps, with restraints that kept the faces' chosen bonds, the layers and a small dipole, and kept it from crystallising. It was chosen from several such quenches for a clean gap and a weak field in the channel, in r²SCAN. r²SCAN made and undid 12 defects in it, to let it settle, and relaxed its atoms and its period. A real interface has many local structures, and this is only one model. The disorder of so small a cell leaves a built-in field of about 0.5 V/nm in the film, in HSE06, which shifts its levels with depth.", "method": "Plane-wave PAW DFT in our DFT code, with waves that fade out about a cutoff of 510 eV and end at 561, the one k-point (¼, ¼, ¼) and 0.01 eV of Gaussian smearing. A model of springs sketched routes for this step, with its possible partners and the sides from which they meet. A learned potential followed those, and proposed 2 routes. The meta-GGA r²SCAN took a single point at each one's top, and relaxed the ends of each, with all atoms free in a fixed lattice. It ran a climbing-image nudged elastic band of five inner images on 1 of them. The screened hybrid HSE06 then relaxed that route's ends and band again. The values in the double range-separated hybrid HISS are single points on HSE06's structures. A charge's periodic images are removed by this study's own solution of Komsa and Pasquarello's model for layered dielectrics. A band edge is the bulk's in the same functional, lined up by the potential in its layer. Every functional's start, top and end were solved with a search for lower electronic states. This is one step at one site of one model, and another mechanism can be lower. The energies have no vibrations, tunnelling or temperature.", "known_errors": "Against 10 measured activation energies of H₂'s reaction with dangling bonds and of the H's loss, with zero-point terms, HSE06 was 0.35 eV off on average (16% of their size). That missed our marks, but beat predicting no change between like cases. The others' mean misses were: HISS 0.36 eV (17%), r²SCAN 0.39 eV (18%). At the Si and Ge of a channel, its barriers counted from H₂ in the gas were on average 0.33 eV too low (21%), and its energies to free an H atom 0.48 eV too high (18%). Some of the measured barriers count from H₂ dissolved in the oxide, which could move that first error by 0.1 eV (6%) either way. Those are all in Si, SiGe, SiC or SiO₂, and no other material's, passivant's or step's energy was checked. In 162 cases drawn at random, a wider search from another seed found a top over 0.1 eV lower in r²SCAN for 11, by up to 1.05 eV (65% of its barrier). In 124 cases, VASP's r²SCAN barrier on the same structures differed by 0.01 eV on average (0.9%).", "notes": ["In HSE06 and r²SCAN H263 starts on As91 alone, and not midway in a bond."], "conventions": "The reaction energy is the end's less the start's. Each is this route's own local minimum, with the reactants or the products side by side, and their lowest form can lie well under it. Atoms keep their numbers in the clean stack, but for added ones and the site's own H, which follow those, and z runs across the layers. Each near atom is given in one periodic image, so a bond may cross the cell's edge. An IAO charge is an atom's charge in our DFT code's intrinsic atomic orbitals. This thin cell's gap is wider than the bulk's, so it can hold a carrier on atoms that it would leave in a thick layer.", "bonds_in_HSE06": {"broken": ["As91–H263", "In99–O184", "Ga100–O137", "O112–Al143"], "formed": ["As91–Ga100", "O112–H263", "Al143–O184"]}, "barrier_eV": {"HSE06": 0.07, "HISS": 0.07, "r²SCAN": 0.08}, "reverse_barrier_eV": {"HSE06": 1.04, "HISS": 1.05, "r²SCAN": 0.87}, "reaction_energy_eV": {"HSE06": -0.97, "HISS": -0.98, "r²SCAN": -0.79}, "agreement_of_the_functionals": {"spread_of_the_barrier": "0.01 eV, or 14% of HSE06's barrier", "all_give_the_reaction_energy_one_sign": true}, "paths": {"HSE06": {"distance_along_it_angstrom": [0.0, 0.59, 1.65, 2.56, 3.28, 4.33, 5.32], "uncorrected_energy_eV": [0.0, 0.07, -0.28, -0.27, -0.67, -0.74, -0.97], "lengths_angstrom": {"As91–Ga100": [3.95, 3.91, 3.85, 3.63, 3.41, 2.57, 2.44], "As91–H263": [1.5, 1.5, 1.5, 1.79, 2.19, 2.41, 2.62], "In99–O184": [2.29, 2.57, 3.04, 3.1, 3.12, 3.09, 3.04], "Ga100–O137": [1.99, 2.01, 2.01, 1.98, 2.01, 3.01, 3.53], "Ga100–H263": [2.59, 2.55, 2.5, 2.32, 2.33, 2.23, 2.32], "O112–Al143": [1.89, 2.07, 3.01, 3.06, 3.12, 3.16, 3.07], "O112–H263": [2.24, 2.21, 2.12, 1.24, 0.99, 0.97, 0.97], "Al143–O184": [2.74, 2.27, 1.8, 1.79, 1.78, 1.78, 1.79]}}, "r²SCAN": {"distance_along_it_angstrom": [0.0, 0.62, 1.73, 2.59, 3.3, 4.32, 5.4], "uncorrected_energy_eV": [0.0, 0.08, -0.22, -0.21, -0.54, -0.51, -0.8], "lengths_angstrom": {"As91–Ga100": [3.94, 3.89, 3.84, 3.63, 3.43, 2.61, 2.44], "As91–H263": [1.5, 1.5, 1.5, 1.78, 2.18, 2.39, 2.62], "In99–O184": [2.29, 2.58, 3.05, 3.08, 3.11, 3.09, 3.03], "Ga100–O137": [1.99, 2.02, 2.01, 1.98, 1.99, 2.93, 3.53], "Ga100–H263": [2.59, 2.54, 2.49, 2.34, 2.33, 2.23, 2.32], "O112–Al143": [1.89, 2.08, 3.03, 3.03, 3.12, 3.14, 3.04], "O112–H263": [2.26, 2.23, 2.12, 1.25, 1.0, 0.97, 0.97], "Al143–O184": [2.75, 2.24, 1.8, 1.79, 1.79, 1.78, 1.79]}}}, "hydrogen's_vibrations_in_r²SCAN": {"moving_atoms_with_all_others_held": ["H263"], "harmonic_modes_per_cm": {"start": [484, 602, 2264], "top": [467, 597, 2263], "end": [490, 1048, 3532]}, "note": "The top's unstable mode needs atoms that are held here, so it isn't among these, and the top's zero-point term keeps a mode too many.", "zero_point_energy_to_add_eV": {"barrier": {"H": -0.001, "D": -0.001}, "reverse_barrier": {"H": -0.108, "D": -0.076}, "reaction_energy": {"H": 0.107, "D": 0.075}}}, "rates": {"about": "Estimates as (kT/h) exp(−barrier/kT), with any zero-point term above, and with no entropy or tunnelling. They are for atoms that already lie as at that end, so the supply of a reactant isn't in them. A barrier under 0.15 eV has none, nor has a path with no top between its ends, or an end that is held or that lies over a dip. The isotope ratio is from the harmonic partition functions of the modes above. An error of 0.1 eV is a factor of 18 at 125 °C, and of 6 at 400 °C.", "reverse at 125 °C": {"log10_per_second": {"HSE06": 1.1, "HISS": 1.0, "r²SCAN": 3.3}, "spread_in_decades": 2.3, "rate_over_that_with_D_for_every_moving_H": 2.3}, "reverse at 400 °C": {"log10_per_second": {"HSE06": 6.2, "HISS": 6.1, "r²SCAN": 7.4}, "spread_in_decades": 1.3, "rate_over_that_with_D_for_every_moving_H": 1.6}}, "electrons_in_HSE06": {"gap of In₀.₅Ga₀.₅As, eV": 0.52, "start": {"iao_charges": {"H263": 0.03, "As91": -0.06, "Ga100": 0.85, "O112": -0.85}}, "top": {"iao_charges": {"H263": 0.03, "As91": -0.06, "Ga100": 0.85, "O112": -0.84}}, "end": {"iao_charges": {"H263": 0.39, "As91": -0.23, "Ga100": 0.65, "O112": -0.74}}}, "ends_in_HSE06": {"start": [{"atom": "H263", "bonds_angstrom": {"As91": 1.497}}, {"atom": "As91", "bonds_angstrom": {"H263": 1.497, "Ga82": 2.48, "In97": 2.638, "In83": 2.652}, "bond_angles_degrees": [95.4, 105.1, 108.4, 113.0, 116.0, 116.2]}, {"atom": "Ga100", "bonds_angstrom": {"O105": 1.844, "O112": 1.988, "O137": 1.989, "As92": 2.352}, "bond_angles_degrees": [83.3, 94.0, 105.8, 114.2, 122.5, 130.5]}, {"atom": "O112", "bonds_angstrom": {"Al180": 1.818, "Al143": 1.889, "Ga100": 1.988}, "bond_angles_degrees": [85.4, 126.6, 134.3]}], "end": [{"atom": "H263", "bonds_angstrom": {"O112": 0.967}}, {"atom": "As91", "bonds_angstrom": {"Ga100": 2.442, "Ga82": 2.481, "In83": 2.648, "In97": 2.683}, "bond_angles_degrees": [94.9, 110.5, 110.7, 111.3, 113.9, 114.6]}, {"atom": "Ga100", "bonds_angstrom": {"O105": 1.871, "O112": 1.982, "As92": 2.417, "As91": 2.442}, "bond_angles_degrees": [90.0, 101.5, 102.2, 112.0, 123.0, 123.8]}, {"atom": "O112", "bonds_angstrom": {"H263": 0.967, "Al180": 1.846, "Ga100": 1.982}, "bond_angles_degrees": [97.5, 99.1, 155.6]}]}, "near_atoms_in_HSE06_angstrom": {"start": {"H263": [0.01, 0.01, -0.04], "As91": [-1.08, 0.78, -0.72], "O112": [0.47, -0.35, 2.13], "Ga100": [0.75, -2.11, 1.25], "O105": [-1.09, -2.17, 1.24], "Ga82": [0.44, 2.05, -2.22], "Al143": [-1.25, -1.02, 2.56], "In83": [-2.59, -1.06, -1.9], "In97": [-2.27, 2.3, 1.07], "As92": [2.04, -2.69, -0.63], "Al180": [1.5, 0.73, 3.15], "As90": [1.87, 3.23, -0.61], "O113": [1.71, 2.42, 2.61], "O235": [3.21, 0.28, 2.7], "O162": [-2.92, -0.66, 2.83], "In101": [3.47, 2.12, 1.3], "O107": [-1.02, 3.88, 1.61], "O238": [-0.46, -1.71, 4.0], "O109": [-2.8, 1.77, 2.99], "O137": [0.93, -3.64, 2.51], "Ga98": [0.4, 4.69, 0.63], "In99": [-2.38, -3.83, 1.33], "O211": [0.57, 0.61, 4.78], "Al234": [0.49, -3.12, 4.14], "O184": [-2.8, -3.09, 3.46], "In103": [4.03, -3.66, 0.82], "Al196": [-0.5, -0.73, 5.49], "Al248": [1.99, -5.08, 2.8]}, "top, those over 0.1 Å from the start": {"Al143": [-1.39, -1.26, 2.64], "In99": [-2.32, -3.96, 1.16], "O184": [-2.64, -2.94, 3.5]}, "end, those over 0.1 Å from the start": {"H263": [0.42, 0.93, 1.46], "As91": [-1.05, 0.6, -0.68], "O112": [0.63, 0.12, 1.94], "Ga100": [0.2, -1.16, 0.48], "Ga82": [0.44, 1.88, -2.18], "Al143": [-1.73, -1.65, 2.8], "As92": [1.86, -2.55, -0.59], "Al180": [1.65, 0.83, 3.3], "As90": [1.92, 3.09, -0.64], "O235": [3.28, 0.3, 2.81], "O162": [-3.18, -0.73, 2.9], "O238": [-0.3, -1.62, 3.86], "O137": [0.79, -3.97, 2.52], "Ga98": [0.5, 4.53, 0.66], "In99": [-2.05, -4.1, 0.96], "O211": [0.67, 0.61, 4.83], "Al234": [0.53, -3.16, 4.0], "O184": [-2.61, -2.92, 3.7], "In103": [3.83, -3.59, 0.84]}}, "run_times": ["r²SCAN relaxation in our DFT code (262 atoms): 176 s on 16 vCPUs (AMD EPYC).", "r²SCAN single point with a search for lower states in our DFT code, 4 runs (262 to 263 atoms): 114 to 369 s each on 32 vCPUs (AMD EPYC, Intel Xeon).", "sketches of the reaction's routes from a model of springs: 5 s on 2 vCPUs (Intel Xeon).", "searches for saddles and their ends with a learned potential, and not DFT (263 atoms): 29 s on one shared H100.", "r²SCAN single point in our DFT code, 2 runs (263 atoms): 69 to 108 s each on 16 vCPUs (AMD EPYC).", "r²SCAN relaxation of a reaction's end in our DFT code, 4 runs (263 atoms): 157 to 460 s each on 16 vCPUs (AMD EPYC, Intel Xeon, Intel Xeon 6975P-C).", "r²SCAN elastic band in our DFT code (263 atoms): 1,363 s on 32 vCPUs (Intel Xeon).", "HSE06 relaxation in our DFT code (262 atoms): 330 s on 32 vCPUs (AMD EPYC).", "HSE06 single point with a search for lower states in our DFT code (262 atoms): 55 s on one H200.", "HSE06 relaxation of a reaction's end in our DFT code, 2 runs (263 atoms): 230 to 483 s each on 32 vCPUs (AMD EPYC, Intel Xeon).", "HSE06 elastic band in our DFT code (263 atoms): 146 s on one H100.", "HSE06 single point with a search for lower states in our DFT code, 3 runs (263 atoms): 55 s each on one H100.", "HISS single point with a search for lower states in our DFT code, 4 runs (262 to 263 atoms): 70 to 77 s each on one H100.", "r²SCAN displacements of hydrogen in our DFT code, 3 runs (263 atoms): 278 to 495 s each on 16 vCPUs (AMD EPYC, AMD EPYC 9755, Intel Xeon)."]}